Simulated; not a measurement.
{"formula": "Nb2VFe", "space_group": "P4/mmm", "property": "plasma frequency and Fermi velocity", "method": {"name": "r²SCAN", "program": "The DFT code and BoltzTraP2 26.3.1", "known_error": "In our tests on 28 metals, its plasma frequencies missed the measured ones by 13% in the median and were mostly too high, most of all in the magnets Fe and FeSn, at 1.7 and 2.6 times the measured."}, "notes": ["BoltzTraP2 interpolated the bands from 1080 irreducible k-points. The sums over the Fermi surface are at 300 K, without spin–orbit coupling. The plasma frequency is Drude's, unscreened. All electrons are taken to have one mean free path λ, which isn't calculated. Correlations that make electrons heavier are left out.", "These are the figures of the magnetic order that is given, and can change much with that order.", "The remaining notes are on the crystal's structure and ground state.", "r²SCAN puts the magnetic metals Cr, Fe and Co too low in energy beside many of their compounds, so one that has been made can seem unstable, most of all where that element is among its competing phases.", "r²SCAN can give a metal moments that are too large, or that the real one lacks, and can choose the wrong order."], "structure": {"cell": {"a": 4.377, "c": 3.122}, "sites": [["Nb", "2e", 0, 0.5, 0.5], ["V", "1a", 0, 0, 0], ["Fe", "1c", 0.5, 0.5, 0]], "relaxed_in": "r²SCAN", "starting_structure": "a calculated one from the Alexandria database"}, "values": {"plasma_frequency_eV": 5.12, "rms_fermi_velocity_1e5_m_per_s": 4.18, "resistivity_times_mean_free_path_1e-16_ohm_m2": 8.65, "lowest_plasma_frequency_eV": 5.06, "highest_plasma_frequency_eV": 5.14, "resistivity_times_mean_free_path_along_best_axis_1e-16_ohm_m2": 8.45, "resistivity_times_mean_free_path_along_worst_axis_1e-16_ohm_m2": 8.76}, "ground_state": {"method": "r²SCAN", "program": "dft", "energy_above_hull_meV_per_atom": 104, "magnetic_order": "antiferromagnetic"}, "notes_on_the_results": {"notes": ["The plasma frequency is 5.14 eV in the ab plane and 5.06 along c, with a root mean square of 5.12. On their own k-mesh, these sums have 0.86 states per eV and atom at the Fermi level.", "The resistivity times λ is 8.76 × 10⁻¹⁶ Ω m² in the ab plane and 8.45 along c, with a harmonic mean of 8.65."]}, "run_times": {"this_property": ["r²SCAN single point with band energies, 8 runs (8 atoms, 704 k-points, spin-polarised): from 18 s (bands at 80 k-points) to 44 s (bands at 320 k-points) on 16 vCPUs (Intel Xeon), summing to 4.4 min.", "BoltzTraP2, band interpolation and Boltzmann transport, 4 runs (8 atoms, 16 bands): from 6 s (80 irreducible k-points) to 13 s (1,080 irreducible k-points) on 4 vCPUs (AMD EPYC), summing to 33 s.", "Together these used 73 vCPU-minutes."]}}